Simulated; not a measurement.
{"formula": "SrCuScS3", "space_group": "Cmcm", "property": "relaxed structure and formation energy", "method": {"name": "r²SCAN", "program": "dft", "known_error": "On compounds other than oxides and halides in our tests, it missed measured formation enthalpies by 0.06 eV per atom and volumes by 1.6% on average. Its competing phases and elements may have used any of our builds. Put on one zero, their energies agreed within 0.13 meV per atom in nine of ten, but about one magnetic run in fifty ended in another state."}, "notes": ["A learned potential took the relaxation's first steps, and DFT finished it. No distortion of lower symmetry was looked for, except any that an order of spins or orbitals brings, so the crystal may be unstable against one.", "The hull is built from a list of measured and predicted phases of these elements, in the same method. Most of those were relaxed by a learned potential and then loosely by DFT, which in a few left the potential's cell as it was.", "In our tests the cohesive energies of 22 transition metals missed by 0.4 eV per atom on average, and a compound carries its elements' errors in proportion.", "A label such as S1 counts that element's sites, in the structure's order.", "Our list of phases has no other structure of this formula, so none was compared.", "r²SCAN puts Cu's and Ag's filled d levels too high, so such a compound's gap is typically 0.6 to 1.1 eV too narrow, and can close."], "structure": {"cell": {"a": 3.827, "b": 12.906, "c": 9.744}, "sites": [["Sr", "4c", 0, 0.2522, 0.25], ["Cu", "4c", 0, 0.5292, 0.25], ["Sc", "4a", 0, 0, 0], ["S", "4c", 0, 0.9275, 0.25], ["S", "8f", 0, 0.3679, 0.5587]], "relaxed_in": "r²SCAN", "before_relaxation": {"source": "a calculated one, made by putting other elements into a structure from the Materials Project or the Crystallography Open Database and relaxing it with the learned potential PET-OMat", "space_group": "Cmcm", "cell": {"a": 3.832, "b": 12.874, "c": 9.788}, "sites": [["Sr", "4c", 0, 0.2512, 0.25], ["Cu", "4c", 0, 0.5296, 0.25], ["Sc", "4a", 0, 0, 0], ["S", "4c", 0, 0.9269, 0.25], ["S", "8f", 0, 0.367, 0.5578]]}}, "values": {"formation_energy_eV_per_atom": -1.863, "energy_above_hull_meV_per_atom": 0, "cohesive_energy_eV_per_atom": 4.96, "band_gap_eV": 1.16, "gap_is_direct": false, "least_direct_gap_eV": 1.33, "density_g_per_cm3": 4.03, "volume_Å3_per_atom": 20.05, "magnetic_order": "none", "dimensions_of_bonding": 3, "is_polar": false, "nearest_neighbours_Å": {"Cu–S": 2.29, "Sc–S": 2.61, "Sr–S": 2.96}, "neighbours": {"Sr": "8 S (2 at 2.96, 4 at 3.09 and 2 at 3.36 Å)", "Cu": "4 S (2 at 2.29 and 2 at 2.32 Å) and 4 Sc at 3.12 Å [CuS₄ tetrahedron]", "Sc": "6 S (2 at 2.61 and 4 at 2.63 Å) and 4 Cu at 3.12 Å [ScS₆ octahedron, angles 86 to 94°]", "S1": "2 Cu at 2.32 Å (111° apart), 2 Sc at 2.61 Å and 2 Sr at 2.96 Å", "S2": "1 Cu at 2.29 Å, 2 Sc at 2.63 Å and 3 Sr (2 at 3.09 and 1 at 3.36 Å)"}, "shortest_distances_of_other_pairs_Å": {"Sr–Cu": 3.46, "Sr–Sr": 3.83, "Cu–Cu": 3.83, "Sc–Sc": 3.83}, "lowest_mixture_of_other_formulas": [{"formula": "CuScS2", "space_group": "P3m1", "share_of_atoms": 0.667, "formation_energy_eV_per_atom": -1.493, "structure_is_from": "the Materials Project"}, {"formula": "SrS", "space_group": "Fm-3m", "share_of_atoms": 0.333, "formation_energy_eV_per_atom": -2.464, "structure_is_from": "the Materials Project"}], "energy_above_that_mixture_meV_per_atom": -46}, "measured": ["Measured: band gap 2.24 eV (powder, diffuse reflectance)."], "notes_on_the_results": {"notes": ["Through its 8 S, Sr shares faces with 2 Sr, edges with 4 Sr, 3 Cu and 6 Sc, and corners with 4 Cu and 4 Sc. Through its 4 S, Cu shares edges with 3 Sr and 4 Sc, and corners with 4 Sr and 2 Cu (Cu–S–Cu 111°). Through its 6 S, Sc shares edges with 6 Sr, 4 Cu and 2 Sc, and corners with 4 Sr and 2 Sc (Sc–S–Sc 138°).", "The formation energy is relative to fcc Sr (ferromagnetic in r²SCAN, unlike the real metal; the moments lower that metal by about 8 meV per Sr atom), fcc Cu, hcp Sc (ferromagnetic in r²SCAN, unlike the real metal; the moments lower that metal by about 40 meV per Sc atom) and orthorhombic S₈.", "The relaxed crystal is itself among the listed phases, one from Alexandria.", "No moments survive from a start with parallel spins.", "The band gap is indirect, from Γ to the zone-boundary point k = (0, 1, 0). The least direct gap lies at the zone-boundary point k = (0, 1, 0). Here k is in the reciprocal axes of the conventional cell."]}, "run_times": {"relaxation_and_ground_state": ["The learned potential PET-MAD, first guess at the structure, which DFT may not use (12 atoms): 10 s on 4 vCPUs (Intel Xeon).", "r²SCAN single point, 2 runs (12 atoms): 10 s (48 k-points, spin-polarised) and 17 s (160 k-points) on 4 vCPUs (AMD EPYC).", "r²SCAN relaxation (12 atoms, 48 k-points, 5 steps): 14 s on 4 vCPUs (AMD EPYC).", "r²SCAN single point with band energies (12 atoms, 48 k-points, bands at 82 k-points): 7 s on 16 vCPUs (AMD EPYC).", "r²SCAN single point with band energies (12 atoms, 48 k-points, bands at 16 k-points): 12 s on 4 vCPUs (AMD EPYC).", "Together these used 6.1 vCPU-minutes."]}}